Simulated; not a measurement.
{"formula": "CdPdCl4", "space_group": "P2_1/c", "property": "orbital make-up of the electronic states", "method": {"name": "r²SCAN+rVV10, with Löwdin's projections of the states", "program": "our DFT code", "known_error": "In our tests on 61 crystals, our DFT code and VASP agreed within 0.05 eV on a centre and 1 point on a share nine times in ten, but another choice of orbitals often changes a share by 10 to 60% of itself, and typically moves a centre by 0.1 eV, or by 0.3 for an early metal's d and 0.7 for a metal's p."}, "notes": ["Our DFT code projects the states on free atoms' orbitals, made orthogonal by Löwdin's method, and our own script averages over energy, so counts and shares are approximate.", "A shell's centre is the mean energy of the middle 80% of its filled states, over all its element's atoms, and its marks are the means around their 10% and 90% points. Its count includes its share of the bonds, so a formally empty shell has one too.", "In our tests against measurement (in arXiv:1505.05245 and arXiv:2007.11150), r²SCAN put the d states of Zn and Cd 1.6 to 3.2 eV too high.", "Energies are from the valence-band top, and states are counted down to −12 eV, or −17 for Cd 4d and Cl 3p. A shell may have gaps between its marks, so its centre is a mean and needn't be a level. Weight in a distant band can pull a mark far out, and the centre too.", "The shares of the highest filled and the lowest empty state are means over any states that are degenerate with them. Those within 0.3 eV can differ, since a flatter band nearby can outweigh that state.", "The rest of the states lies in shells that aren't named, such as most elements' outer s, or in no orbital, as between the atoms. Most metals' empty p shells aren't projected on, so their neighbours' counts and shares take in part of that weight."], "caution": "The crystal's structure or ground state is in some doubt; see the notes after the results.", "structure": {"cell": {"a": 6.295, "b": 3.901, "c": 12.638, "beta": 115.8}, "sites": [["Cd", "2a", 0, 0, 0], ["Pd", "2d", 0.5, 0, 0.5], ["Cl", "4e", 0.2015, 0.1589, 0.867], ["Cl", "4e", 0.3062, 0.503, 0.1198]], "relaxed_in": "r²SCAN+rVV10", "starting_structure": "a calculated one from the Alexandria database"}, "values": {"filled_shells": {"Cd 4d": {"electrons_per_atom": 10.0, "centre_eV": -8.1, "lower_mark_eV": -8.3, "upper_mark_eV": -7.6}, "Pd 4d": {"electrons_per_atom": 8.8, "centre_eV": -2.06, "lower_mark_eV": -5.0, "upper_mark_eV": -0.4}, "Cl 3p": {"electrons_per_atom": 5.5, "centre_eV": -3.3, "lower_mark_eV": -5.2, "upper_mark_eV": -1.3}}, "shares_within_0.3_eV_of_the_valence_band_top_percent": {"Pd 4d": 61, "Cl 3p": 35, "the rest": 4}, "shares_within_0.3_eV_of_the_conduction_band_bottom_percent": {"Cl 3p": 47, "Pd 4d": 47, "the rest": 6}, "shares_of_the_highest_filled_state_percent": {"Pd 4d": 60, "Cl 3p": 36, "the rest": 4}, "shares_of_the_lowest_empty_state_percent": {"Pd 4d": 50, "Cl 3p": 44, "the rest": 7}}, "ground_state": {"method": "r²SCAN+rVV10", "program": "our DFT code", "energy_above_hull_meV_per_atom": 38, "magnetic_order": "none"}, "notes_on_the_results": {"notes": ["The remaining notes are on the crystal's structure and ground state.", "In our tests on compounds of Rh, Ir, Pd, Pt or Au with oxygen or a halogen, so narrow a gap in r²SCAN+rVV10 was typically 45 to 65% narrower than HSE06's, which may itself be too wide."]}, "run_times": {"this_property": ["Our DFT code, r²SCAN+rVV10 single point with density of states (12 atoms, 84 k-points, 630-point k-mesh for the density of states): 44 s on 16 vCPUs (Intel Xeon)."]}}